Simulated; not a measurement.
{"formula": "Al4C2SeS", "space_group": "I-4", "property": "electronic permittivity and Born charges", "method": {"name": "HSE06 perturbation theory, with the ions held, on the structure from r²SCAN", "program": "dft", "known_error": "In our tests of HSE06 on 19 crystals without moments, the electronic permittivity was typically 2% from the measured one, and at worst 35% too low."}, "notes": ["Those differ slightly, which adds to the error of any difference between the runs, and can by itself fail a check.", "The indices and the reflectance, at normal incidence, hold well below the gap and above the vibrations, and the polarisability is by Clausius and Mossotti's relation. A single permittivity is a mean over directions, and the single index and the reflectance follow from the mean electronic permittivity. The principal indices are listed lowest first, and the birefringence is their spread.", "Tensors have x along a and y in the plane of a and b, and a Born tensor is that of the atom at its site's listed position, with a row for each direction of the field. An element's sites are numbered in the structure's order.", "The structure's stability wasn't tested in HSE06.", "The remaining notes are on the crystal's structure and ground state.", "The gap in r²SCAN is typically 20 to 30% too narrow, by our tests."], "caution": "Some of these results are doubtful; see the notes after them.", "structure": {"cell": {"a": 5.099, "c": 9.741}, "sites": [["Al", "8g", 0.1685, 0.2448, 0.1273], ["C", "2a", 0, 0, 0], ["C", "2c", 0, 0.5, 0.25], ["Se", "2b", 0, 0, 0.5], ["S", "2d", 0, 0.5, 0.75]], "relaxed_in": "r²SCAN", "starting_structure": "a calculated one from the Open Quantum Materials Database"}, "values": {"electronic_permittivity": 6.18, "refractive_index": 2.49, "principal_refractive_indices": [2.439, 2.508, 2.508], "birefringence": 0.069, "reflectance_below_the_gap": 0.182, "electronic_polarisability_Å3_per_formula_unit": 19.1, "electronic_permittivity_tensor": [[6.29, 0, 0], [0, 6.29, 0], [0, 0, 5.95]], "born_charges_e": [{"site": "Al", "mean": 2.54, "tensor": [[2.75, 0.01, -0.04], [0.01, 2.53, -0.05], [-0.01, 0.05, 2.35]]}, {"site": "C1", "mean": -2.96, "tensor": [[-2.99, -0.06, 0], [0.06, -2.99, 0], [0, 0, -2.91]]}, {"site": "C2", "mean": -2.92, "tensor": [[-2.91, 0.09, 0], [-0.09, -2.91, 0], [0, 0, -2.93]]}, {"site": "Se", "mean": -1.98, "tensor": [[-2.14, 0.02, 0], [-0.02, -2.14, 0], [0, 0, -1.67]]}, {"site": "S", "mean": -2.31, "tensor": [[-2.51, -0.05, 0], [0.05, -2.51, 0], [0, 0, -1.91]]}]}, "ground_state": {"method": "r²SCAN", "program": "dft", "energy_above_hull_meV_per_atom": 8, "magnetic_order": "none"}, "notes_on_the_results": {"notes": ["The field's k-mesh was a little too coarse. So HSE06's response is corrected by two thirds of the change that r²SCAN shows from that mesh to a converged one, since HSE06's electronic permittivity changed by about that share in our tests. Uncorrected, the mean electronic permittivity is 5.99."]}, "run_times": {"this_property": ["HSE06 single point (8 atoms, 32 k-points): 6 s on 16 vCPUs (AMD EPYC).", "HSE06 DFPT permittivity and Born charges with their ground state (8 atoms, 32 k-points): 3.4 min on 16 vCPUs (AMD EPYC).", "r²SCAN DFPT permittivity and Born charges with their ground state (8 atoms, 32 k-points): 26 s on 4 vCPUs (AMD EPYC).", "r²SCAN DFPT permittivity and Born charges with their ground state (8 atoms, 128 k-points, 128-point k-mesh for the density and further k-points of its own for the field's response): 11 s on 16 vCPUs (AMD EPYC).", "Together these used 60 vCPU-minutes."]}}